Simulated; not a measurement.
{"formula": "CaNiGe2", "space_group": "Cmcm", "property": "phonon spectrum", "method": {"name": "harmonic phonons by finite displacements in r²SCAN", "program": "The DFT code for the forces and phonopy 4.13 for the interpolation, with our own scripts for the force constants and sums", "known_error": "In our tests on crystals that r²SCAN makes metals without moments, the entropy at 298 K was typically 2% from the measured one and at worst 13% too low (13 crystals), the highest optical frequency at Γ, without any longitudinal shift, typically 4% and at worst 14% (14), and the zone's boundary wasn't tested."}, "notes": ["The force constants are from frozen waves at 13 distinct wavevectors, on a superlattice that is at least 11 Å across.", "The electrons are smeared by 0.15 eV, which weakens any anomaly that comes from the Fermi surface.", "The sums over the modes are given whether or not the crystal survives to each temperature, and leave out anharmonicity, thermal expansion and the electrons' part.", "The k-points can move a metal's low modes far: in our tests a denser mesh raised one by half in one metal, and made a large imaginary one real in another.", "An instability that the Fermi surface causes between the calculated wavevectors could be missed, as could a weak one to a uniform strain.", "The Debye temperature is that of a Debye spectrum with the same mean frequency, and can lie far from the usual one, which rests on the sound waves.", "The dispersion's lines are in the reciprocal axes of the conventional cell, and run from Γ up to the wave that doubles the primitive cell. A point with * is interpolated, which is least sure for the lowest branches, and can make a real mode imaginary.", "Wavevectors q are in the reciprocal axes of the conventional cell. After ≡ comes the shortest equivalent one."], "caution": "The crystal's structure or ground state is in some doubt; see the notes after the results.", "structure": {"cell": {"a": 4.211, "b": 17.066, "c": 4.054}, "sites": [["Ca", "4c", 0, 0.1083, 0.25], ["Ni", "4c", 0, 0.3211, 0.25], ["Ge", "4c", 0, 0.457, 0.25], ["Ge", "4c", 0, 0.7505, 0.25]], "relaxed_in": "r²SCAN", "starting_structure": "a calculated one from the Materials Project"}, "values": {"has_imaginary_modes": false, "highest_frequency_cm-1": 276, "optical_frequencies_at_gamma_cm-1": [82, 93, 93, 100, 123, 150, 153, 163, 168, 175, 183, 183, 192, 195, 197, 230, 230, 232, 257, 258, 276], "frequencies_at_zone_boundary_cm-1": {"q = (1, 0, 0) ≡ (0, 1, 0)": [42, 54, 63, 66, 93, 97, 103, 107, 121, 154, 164, 168, 172, 178, 183, 186, 196, 226, 230, 230, 233, 252, 257, 275], "q = (1/2, 1/2, 0)": [77, 79, 83, 92, 95, 108, 114, 137, 138, 154, 168, 169, 174, 183, 187, 198, 204, 212, 222, 223, 247, 247, 255, 274], "q = (0, 0, 1/2)": [77, 77, 95, 95, 108, 108, 115, 115, 152, 152, 171, 171, 173, 173, 190, 190, 216, 216, 222, 222, 231, 231, 264, 264], "q = (1, 0, 1/2) ≡ (0, 1, 1/2)": [79, 79, 88, 88, 106, 106, 128, 128, 140, 140, 173, 173, 182, 182, 196, 196, 212, 212, 215, 215, 234, 234, 265, 265], "q = (1/2, 1/2, 1/2)": [85, 85, 88, 88, 114, 114, 137, 137, 148, 148, 164, 164, 166, 166, 192, 192, 202, 202, 219, 219, 233, 233, 267, 267]}, "dispersion_cm-1": {"(ζ, 0, 0)": {"ζ = 0": [0, 0, 0, 82, 93, 93, 100, 123, 150, 153, 163, 168, 175, 183, 183, 192, 195, 197, 230, 230, 232, 257, 258, 276], "ζ = 1/4*": [48, 52, 83, 83, 98, 101, 113, 129, 141, 156, 159, 160, 178, 179, 187, 196, 198, 212, 219, 228, 235, 256, 258, 275], "ζ = 1/2": [75, 79, 83, 92, 95, 108, 115, 132, 147, 148, 168, 169, 176, 183, 187, 195, 206, 212, 222, 222, 247, 247, 255, 274], "ζ = 3/4*": [66, 69, 73, 82, 83, 111, 114, 130, 136, 144, 163, 168, 171, 173, 184, 190, 207, 218, 226, 229, 236, 252, 256, 275], "ζ = 1": [42, 54, 63, 66, 93, 97, 103, 107, 121, 154, 164, 168, 172, 178, 183, 186, 196, 226, 230, 230, 233, 252, 257, 275]}, "(0, ζ, 0)": {"ζ = 0": [0, 0, 0, 82, 93, 93, 100, 123, 150, 153, 163, 168, 175, 183, 183, 192, 195, 197, 230, 230, 232, 257, 258, 276], "ζ = 1/4*": [13, 15, 25, 81, 90, 92, 102, 122, 151, 155, 158, 169, 175, 176, 182, 192, 197, 204, 230, 230, 232, 257, 258, 276], "ζ = 1/2": [25, 31, 51, 75, 83, 92, 105, 122, 143, 153, 158, 170, 171, 178, 181, 190, 197, 215, 230, 230, 232, 256, 257, 276], "ζ = 3/4*": [36, 45, 68, 74, 76, 92, 106, 121, 122, 154, 162, 169, 172, 179, 181, 188, 196, 223, 230, 230, 233, 253, 257, 275], "ζ = 1": [42, 54, 63, 66, 93, 97, 103, 107, 121, 154, 164, 168, 172, 178, 183, 186, 196, 226, 230, 230, 233, 252, 257, 275]}, "(0, 0, ζ)": {"ζ = 0": [0, 0, 0, 82, 93, 93, 100, 123, 150, 153, 163, 168, 175, 183, 183, 192, 195, 197, 230, 230, 232, 257, 258, 276], "ζ = 1/8*": [30, 31, 52, 86, 95, 97, 100, 123, 148, 149, 167, 168, 173, 183, 187, 192, 193, 197, 229, 230, 231, 252, 262, 273], "ζ = 1/4*": [53, 60, 90, 90, 100, 101, 113, 117, 141, 151, 164, 166, 171, 183, 186, 197, 199, 200, 222, 229, 234, 245, 264, 267], "ζ = 3/8*": [67, 84, 86, 99, 105, 105, 112, 122, 152, 156, 158, 167, 171, 179, 180, 207, 210, 212, 214, 224, 233, 238, 264, 265], "ζ = 1/2": [77, 77, 95, 95, 108, 108, 115, 115, 152, 152, 171, 171, 173, 173, 190, 190, 216, 216, 222, 222, 231, 231, 264, 264]}}, "density_of_states": {"bin_width_cm-1": 20, "percent_of_modes": [0, 0, 2, 5, 12, 8, 7, 8, 15, 10, 10, 12, 4, 7]}, "mean_frequency_cm-1": 166, "mean_frequency_by_element_cm-1": {"Ca": 170, "Ni": 183, "Ge": 156}, "debye_temperature_of_the_mean_frequency_K": 319, "widest_gap_cm-1": 0, "zero_point_energy_meV_per_atom": 30.9, "vibrational_free_energy_meV_per_atom": {"50 K": 31, "100 K": 27, "200 K": 9, "298 K": -21, "600 K": -154, "1000 K": -389}, "vibrational_entropy_J_per_K_mol_atoms": {"50 K": 2.9, "100 K": 10.6, "200 K": 24.0, "298 K": 33.1, "600 K": 50.0, "1000 K": 62.6}, "isochoric_heat_capacity_J_per_K_mol_atoms": {"50 K": 6.7, "100 K": 15.8, "200 K": 21.9, "298 K": 23.5, "600 K": 24.6, "1000 K": 24.8}, "isochoric_specific_heat_at_298_K_J_per_g_K": 0.385, "mean_on_site_force_constant_N_per_m": {"Ca": 71, "Ni": 131, "Ge": 121}, "rms_displacement_along_one_axis_at_298_K_Å": {"Ca": 0.093, "Ni": 0.088, "Ge": 0.089}, "rms_displacement_along_one_axis_at_0_K_Å": {"Ca": 0.052, "Ni": 0.044, "Ge": 0.043}, "rms_displacement_by_axis_at_298_K_Å": {"Ca": {"a": 0.091, "b": 0.097, "c": 0.091}, "Ni": {"a": 0.091, "b": 0.086, "c": 0.086}, "Ge": {"a": 0.102, "b": 0.083, "c": 0.081}}}, "ground_state": {"method": "r²SCAN", "program": "dft", "energy_above_hull_meV_per_atom": 0, "magnetic_order": "none"}, "notes_on_the_results": {"notes": ["The zone's boundary is listed only where a wave doubles the cell. The softest mode there has 58% of its kinetic energy on Ge and 32% on Ni, and moves the atoms mostly along a.", "The spectrum has no gap wider than 6 cm⁻¹.", "The remaining notes are on the crystal's structure and ground state.", "Learned potentials relaxed some other structures of this formula and put them higher, and DFT didn't calculate them, so one may still be lower."]}, "run_times": {"this_property": ["r²SCAN single point (8 atoms, 576 k-points): 22 s on 4 vCPUs (AMD EPYC).", "r²SCAN single point, 73 runs: from 18 s (8 atoms, 576 k-points) to 6.5 min (64 atoms, 72 k-points) on 16 vCPUs, summing to 2.6 h.", "phonopy, phonon spectrum and thermal properties from given force constants (8 atoms): 2 s on 4 vCPUs (AMD EPYC).", "phonopy, phonon density of states from given force constants (8 atoms): 2 s on 4 vCPUs (AMD EPYC).", "phonopy, phonon dispersion from given force constants (8 atoms): 1 s on 4 vCPUs (AMD EPYC).", "Together these used 42 vCPU-hours."]}}